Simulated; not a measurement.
{"title": "The resistivity that dilute Be adds to Nb", "method": "Plane-wave PAW DFT in our DFT code, at 570 eV with a Fermi–Dirac smearing of 0.1 eV. In a small cell of 64 sites, r²SCAN relaxed each defect from one or more shaken starts with no symmetry, and the lowest end was searched for lower electronic and magnetic states in each functional but LAK, which is run without spin, and only where r²SCAN finds no moment. A moment that gains under 0.01 eV is dropped. That form, and up to two within 0.2 eV of it, were then relaxed with their symmetry held in a large cell of 216 sites at the crystal's own lattice, which chose between them. The resistivity is that of a lone defect in the infinite metal, to all orders in the large cell's self-consistent potential (on 4×4×4 k-points), and is averaged over its equivalent sites and orientations. One at.% is one defect for each 100 of the crystal's atoms. PBEsol, RPBE and LAK take the same structure, scaled to their own volume of the crystal. It's the cold, dilute limit, with no phonons, clusters or Kondo effect, and with no spin–orbit coupling unless that is named.", "our tests": "In our r²SCAN tests on about ten symmetric defects in six good metals, a denser mesh or a smearing of 0.04 eV changed the resistivity by at most 2%, and a cell of half the size by at most 4% (or 5% for one very weak scatterer). On 28 impurities' places, about twice as many fresh starts of the same kinds found nothing lower by more than about 0.01 eV, but other kinds of start often did. The functionals' spread is no bound on the error. Where H, B, C, N, O, F, P, S, Cl or Ar stands for a host atom, it was also searched from farther off that site. That found a lower form or pair at about one site in five, as their records say. Other guests had that search only in a few roomy hosts. About 600 of the searched sites also had a wider search in VASP, which led to a still lower form or pair at about 4% of them, so some of the rest probably have one too.", "lab check": "This method passed its lab check on elemental metals. The main method differed from the measured residual resistivities of 67 solutes and vacancies, in 12 elemental metals, by 30% on average, where our limit for passing is 35%. The 6 vacancies were off by a factor of 1.6 on average (5 too high), and the 12 solutes in cobalt by a factor of 1.6 on average (11 too low). The worst was a magnetic solute, too low by a factor of 4.9 in r²SCAN, but within a quarter in three other functionals. The main method differed from 6 less certain values, among them Ru's only two, by a factor of 2.3 on average. We found no measurement for Rh, Ir or a compound.", "host": {"formula": "Nb", "structure": "bcc", "space group": "Im-3m (229)", "a, b and c in r²SCAN, Å": [3.304, 3.304, 3.304]}, "defects": [{"defect": "Be on the Nb site", "the added resistivity in the dilute limit, in µΩ·cm per at.%, as a mean over directions": {"r²SCAN": 4.54, "PBEsol": 4.36, "RPBE": 4.53, "LAK": 4.9}, "the methods' range, as % of their mean": 12, "that resistivity from the small cell, in r²SCAN": {"relaxed": 4.61, "with the host's atoms left on their sites": 4.18}, "the relaxed defect, in r²SCAN": {"nearest atoms' distances from it, Å (and those of their sites in the perfect crystal)": ["8 Nb at 2.81 (2.86)", "6 Nb at 3.27 (3.30)"], "largest move of a host atom, Å": 0.05, "swelling of the crystal at a fixed number of sites, Å³, from the stress": -7.5, "Bader charge, e": -0.12}, "search": {"starts": 1}}], "series": ["The resistivity of Be in place of an atom in conductors for wiring", "The resistivity of foreign atoms on the Nb site of Nb"], "structures, in r²SCAN": {"crystal": {"primitive vectors, Å": [[-1.6522, 1.6522, 1.6522], [1.6522, -1.6522, 1.6522], [1.6522, 1.6522, -1.6522]], "atoms, Å": ["Nb 0 0 0"], "supercell, in primitive vectors": [[6, 0, 0], [0, 6, 0], [0, 0, 6]]}, "Be on the Nb site": {"place in the crystal, Å": [0.0, 0.0, 0.0], "nearest atoms, from there": ["Be 0 0 0", "Nb 1.624 1.624 -1.624", "Nb -1.624 -1.624 1.624", "Nb 1.624 -1.624 1.624", "Nb -1.624 1.624 -1.624", "Nb -1.624 1.624 1.624", "Nb 1.624 1.624 1.624", "Nb 1.624 -1.624 -1.624", "Nb -1.624 -1.624 -1.624", "Nb 3.269 0 0", "Nb -3.269 0 0", "Nb 0 3.269 0", "Nb 0 0 3.269", "Nb 0 -3.269 0", "Nb 0 0 -3.269", "Nb 0 -3.295 3.295", "Nb 0 3.295 -3.295", "Nb -3.295 0 3.295", "Nb 3.295 3.295 0", "Nb 3.295 0 3.295", "Nb -3.295 3.295 0", "Nb 0 3.295 3.295", "Nb 0 -3.295 -3.295", "Nb 3.295 0 -3.295", "Nb 3.295 -3.295 0", "Nb -3.295 0 -3.295", "Nb -3.295 -3.295 0"]}}, "run_times": ["r²SCAN relaxation of the perfect crystal in our DFT code (1 atoms): 4 s on 8 vCPUs (AMD EPYC).", "r²SCAN relaxations from several starts, without symmetry, in our DFT code (64 atoms): 800 s on 16 vCPUs (Intel Xeon 6975P-C).", "r²SCAN search for lower electronic states in our DFT code (64 atoms): 840 s on 16 vCPUs (Intel Xeon 6975P-C).", "PBEsol stresses of the perfect crystal, for its volume, in our DFT code (1 atoms): 7 s on 8 vCPUs (AMD EPYC).", "PBEsol search for lower electronic states in our DFT code (64 atoms): 267 s on 16 vCPUs (AMD EPYC).", "RPBE stresses of the perfect crystal, for its volume, in our DFT code (1 atoms): 7 s on 8 vCPUs (AMD EPYC).", "RPBE search for lower electronic states in our DFT code (64 atoms): 316 s on 16 vCPUs (AMD EPYC).", "r²SCAN relaxation in our DFT code (216 atoms): 170 s on 16 vCPUs (AMD EPYC 9R45).", "r²SCAN residual resistivity in our DFT code, 3 runs (64 to 216 atoms): 92 to 930 s each on 16 vCPUs (AMD EPYC 9755, Intel Xeon 6975P-C).", "PBEsol residual resistivity in our DFT code (216 atoms): 743 s on 16 vCPUs (AMD EPYC 9755).", "RPBE residual resistivity in our DFT code (216 atoms): 935 s on 16 vCPUs (AMD EPYC 9755).", "LAK stresses of the perfect crystal, for its volume, in our DFT code (1 atoms): 10 s on 8 vCPUs (AMD EPYC).", "LAK residual resistivity in our DFT code, in which at least one calculation stopped for want of memory: 291 s on 16 vCPUs (Intel Xeon 6975P-C).", "LAK residual resistivity in our DFT code (216 atoms): 31 s on one H100.", "r²SCAN single point on the perfect supercell in our DFT code, 2 runs (64 to 216 atoms): 40 to 60 s each on 16 vCPUs (AMD EPYC, Intel Xeon).", "PBEsol single point on the perfect supercell in our DFT code (216 atoms): 57 s on 16 vCPUs (AMD EPYC).", "RPBE single point on the perfect supercell in our DFT code (216 atoms): 57 s on 16 vCPUs (AMD EPYC).", "r²SCAN stresses of the perfect crystal, for its volume, in our DFT code (1 atoms): 8 s on 8 vCPUs (AMD EPYC)."]}